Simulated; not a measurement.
{"formula": "HoCrB4", "space_group": "Pbam", "property": "surface energy and work function", "of": {"face": "(1 0 0)", "termination": "B (out of HoCrB2), with B at 0.47 Å, HoCrB (out of HoCrB2) at 1.43 Å and B at 2.00 Å beneath it as cut"}, "method": {"name": "r²SCAN on a slab", "program": "our DFT code", "known_error": "In our r²SCAN tests on four faces of Fe and Ni, work functions were 0.25 to 1.0 eV too low, and Fe's mean surface energy matched measurement; other magnets' are untested."}, "notes": ["The slab was started in the crystal's magnetic order, and no other was tried at the face.", "The surface stress is rough: in our test on one face of a metal, it went from 0.8 to 1.9 N/m with the mesh and the thickness.", "The moments are sizes, for each element's outermost atoms, however deep those lie. Each is within a sphere whose radius is about 0.4 of its atom's shortest bond, so a change in that bond at the face changes the value by that alone.", "The cut isn't flat, but goes round some atoms.", "The cut breaks 50.8 Ho–B (2.61 to 2.73 Å), 15.2 Ho–Cr (3.05 to 3.07 Å), 10.2 B–B (1.78 to 1.82 Å) and 5.1 Ho–Ho (3.72 Å) bonds per nm², for the two new faces together.", "The slab is bare and stoichiometric. A learned potential (PET-OMat) chose its cut and starting positions, from which r²SCAN relaxed it. A reconstruction may have been missed, and no other thickness was tried.", "The remaining notes are on the crystal's structure and ground state.", "Ho is calculated as trivalent, with its 4f electrons held in the core, so their moment and levels are left out. Its PAW file is pslibrary's, regenerated with an added f projector that was set by agreement with VASP.", "r²SCAN can give a metal moments that are too large, or that the real one lacks, and can choose the wrong order."], "values": {"surface_energy_J_per_m2": 3.21, "work_function_eV": 4.44, "tensile_surface_stress_averaged_over_directions_N_per_m": 1.0, "outer_atoms_move_out_from_slab_middle_A": {"B": -0.3}, "moment_within_spheres_of_topmost_atoms_μB": {"Cr": 1.18}, "their_moment_within_spheres_in_the_crystal_μB": {"Cr": 1.62}}, "structure": {"cell": {"a": 5.92, "b": 11.447, "c": 3.439}, "sites": [["Ho", "4g", 0.1243, 0.1513, 0], ["Cr", "4g", 0.1265, 0.4172, 0], ["B", "4h", 0.0249, 0.6914, 0.5], ["B", "4h", 0.1134, 0.5467, 0.5], ["B", "4h", 0.1371, 0.9678, 0.5], ["B", "4h", 0.2171, 0.8153, 0.5]], "relaxed_in": "r²SCAN", "starting_structure": "a calculated one from the Materials Project", "slab": {"atoms": 48, "thickness_A": 11.8, "surface_cell": {"a": 3.44, "b": 11.45, "gamma": 90.0}}}, "ground_state": {"method": "r²SCAN", "program": "our DFT code", "energy_above_hull_meV_per_atom": 0, "magnetic_order_without_4f_moments": "antiferromagnetic"}, "run_times": {"this_property": ["The learned potential PET-OMat, first guess at the structure, which DFT may not use (24 atoms): 10 s on 4 vCPUs (AMD EPYC).", "The learned potential PET-OMat, screening and relaxations of candidate slabs, 4 runs: from 47 s (at most 96 atoms, 1 face) to 4.6 min (at most 96 atoms, 12 faces) on 16 vCPUs (AMD EPYC), summing to 9.4 min.", "Our DFT code, r²SCAN relaxation in a fixed cell, 3 runs (spin-polarised, cell with vacuum): from 74 s (24 atoms, 77 k-points, 6 steps) to 9.9 min (120 atoms, 16 k-points, 5 steps) on 16 vCPUs (AMD EPYC), summing to 14 min.", "Our DFT code, r²SCAN single point, 6 runs (spin-polarised): from 81 s (24 atoms, 880 k-points) to 12 min (120 atoms, 30 k-points, cell with vacuum) on 16 vCPUs (AMD EPYC), summing to 22 min.", "Together these used 12 vCPU-hours.", "These runs were for 3 cuts of its faces together."]}}